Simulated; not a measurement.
{"formula": "V2O5", "space_group": "P2_1/c", "property": "band gap under pressure", "method": {"name": "r²SCAN+rVV10, from cells of slightly less and more volume with the shape and atoms relaxed, at 0 K", "program": "dft", "known_error": "In our tests of r²SCAN on nine mostly stiff crystals without moments, the gap's dE/d ln V was on average 1.0 eV from the measured one and its dE/dP 7 meV per GPa, though a soft crystal's error per GPa can be many times that."}, "notes": ["The remaining notes are on the crystal's structure and ground state.", "In our tests on thirteen oxides of pentavalent V, the gap in r²SCAN was from 13% narrower than the measured one to 30% wider, and more often wider."], "caution": "Some of these results are doubtful; see the notes after them.", "structure": {"cell": {"a": 9.756, "b": 5.182, "c": 7.327, "beta": 112.77}, "sites": [["V", "4e", 0.1111, 0.041, 0.2915], ["V", "4e", 0.3798, 0.7073, 0.2112], ["O", "4e", 0.0444, 0.1425, 0.7226], ["O", "4e", 0.1828, 0.5704, 0.6378], ["O", "4e", 0.2398, 0.479, 1.0226], ["O", "4e", 0.3621, -0.1183, 0.9107], ["O", "4e", 0.4727, 0.479, 0.7888]], "relaxed_in": "r²SCAN+rVV10", "starting_structure": "a calculated one from the Materials Project"}, "values": {"gap_slope_with_pressure_meV_per_GPa": null, "gap_slope_with_log_volume_eV": null, "least_direct_gap_slope_with_log_volume_eV": -1.0, "hydrostatic_bulk_modulus_GPa": 33.1}, "measured": ["Measured on V2O5 (Pmmn): bulk modulus 50 GPa."], "ground_state": {"method": "r²SCAN+rVV10", "program": "dft", "energy_above_hull_meV_per_atom": 39, "band_gap_eV": 2.08, "magnetic_order": "none"}, "notes_on_the_results": {"notes": ["With 2% less and more volume (steps of 0.02 in ln V), and the shape and atoms relaxed, the pressure changes by +0.72 and −0.60 GPa, which is a bulk modulus of 33.1 GPa. Each 1% of volume changes a by 0.26%, b by 0.39% and c by 0.38%, and the angles too.", "The r²SCAN+rVV10 gap changes by +20 meV when squeezed and by −54 meV when stretched. Those make no single slope, as the top of the valence bands moves to another k-point when stretched. The squeezed side alone gives a dE/d ln V of −1.01 eV and the stretched side −2.69, and neither counts as a result.", "The least direct gap changes by +20 meV when squeezed and by −20 meV when stretched, so its dE/d ln V is −1.00 eV and its dE/dP is 30.3 meV per GPa.", "The remaining notes are on the crystal's structure and ground state.", "The crystal's relaxation moved far from the starting structure.", "The crystal's strongest bonds, judged by their lengths, formed layers before its relaxation, and now form a three-dimensional network.", "The crystal lies 39 meV per atom above another structure of this formula, one from our own calculations in space group P4/n.", "Another structure of this formula, a measured one (COD 2020756) in space group Pmmn, lies 26 meV per atom below the crystal."]}, "run_times": {"this_property": ["r²SCAN+rVV10 relaxation in a fixed cell, 9 runs (28 atoms, 120 k-points): from 27 s (2 steps) to 1.8 min (7 steps) on 16 vCPUs (Intel Xeon), summing to 9.3 min.", "r²SCAN+rVV10 single point with band energies, 3 runs (28 atoms, 36 k-points): from 13 s (bands at 56 k-points) to 22 s (bands at 55 k-points) on 16 vCPUs (Intel Xeon), summing to 52 s.", "Together these used 2.7 vCPU-hours."]}}